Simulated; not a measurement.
{"formula": "C10H2F4", "space_group": "P2_1/c", "property": "electric field gradients and quadrupole couplings", "method": {"name": "r²SCAN+rVV10", "program": "dft", "known_error": "In our tests on 74 crystals, 83 quadrupole couplings of various elements lay typically 10% from the measured ones, and within 25% four times in five, though small ones can be far off."}, "notes": ["The gradients are for atoms at rest. Vzz is the tensor's principal value of largest size. A coupling is the size of eQVzz/h, for the isotope's tabulated quadrupole moment Q (Stone, IAEA, INDC(NDS)-0833, 2021). A site's number counts its element's sites in the structure's order.", "Our tests had no ²H. Where water or a CH₃, NH₃ or NH₄ group turns, a measured coupling is an average, and can be far smaller.", "The remaining notes are on the crystal's structure and ground state.", "In a crystal of molecules, the gap in r²SCAN+rVV10 was typically 35 to 45% narrower than by G₀W₀ in our tests."], "values": {"sites": {"C1": {"Vzz_1e21_V_per_m2": 3.92, "asymmetry": 0.63}, "C2": {"Vzz_1e21_V_per_m2": -0.92, "asymmetry": 0.61}, "C3": {"Vzz_1e21_V_per_m2": 4.06, "asymmetry": 0.59}, "C4": {"Vzz_1e21_V_per_m2": -1.84, "asymmetry": 0.21}, "C5": {"Vzz_1e21_V_per_m2": -2.78, "asymmetry": 0.03}, "H": {"Vzz_1e21_V_per_m2": 3.16, "asymmetry": 0.0, "Vzz_axis": "towards a neighbouring C", "isotope": "2H", "quadrupole_coupling_size_MHz": 0.218, "highest_NQR_line_MHz": 0.164}, "F1": {"Vzz_1e21_V_per_m2": 28.6, "asymmetry": 0.15}, "F2": {"Vzz_1e21_V_per_m2": 28.7, "asymmetry": 0.15}}}, "structure": {"cell": {"a": 6.003, "b": 11.406, "c": 5.562, "beta": 101.17}, "sites": [["C", "4e", 0.0845, 0.1016, 0.1185], ["C", "4e", 0.1126, 0.5524, 0.3249], ["C", "4e", 0.1937, 0.0505, 0.9486], ["C", "4e", 0.2238, 0.6032, 0.1495], ["C", "4e", 0.3221, 0.6464, 0.0018], ["H", "4e", 0.4084, 0.686, 0.8724], ["F", "4e", 0.17, 0.1989, 0.232], ["F", "4e", 0.3806, 0.1008, 0.9006]], "relaxed_in": "r²SCAN+rVV10", "starting_structure": "a measured one from the Crystallography Open Database"}, "ground_state": {"method": "r²SCAN+rVV10", "program": "dft", "energy_above_hull_meV_per_atom": 579, "magnetic_order": "none"}, "notes_on_the_results": {"notes": ["Among the atoms of H, Vzz lies along 2 different directions.", "The remaining notes are on the crystal's structure and ground state.", "Its volume ends 6% smaller than in the measured structure from which it began. The calculation leaves out thermal and zero-point expansion."]}, "run_times": {"this_property": ["r²SCAN+rVV10 single point with electric field gradients (32 atoms, 120 k-points): 13 s on 16 vCPUs (AMD EPYC)."]}}